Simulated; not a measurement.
{"formula": "Cs2Ag2ZrTe4", "space_group": "C222", "property": "second-order optical susceptibility", "method": {"name": "r²SCAN perturbation theory to third order, for the electrons at low frequency with the ions held, on the structure from r²SCAN+rVV10", "program": "The DFT code, with our own scripts for the figures over directions", "known_error": "In our tests on 17 crystals with gaps over 1.5 eV in r²SCAN, a main entry was typically 15% from the one measured with infrared light and at worst 3 times it, in NaNO₂, and small entries were far rougher."}, "notes": ["The response has local fields but no excitons, and keeps r²SCAN's own gap, which is about 1.6 eV on its k-mesh, though a mesh can miss the band edges.", "d is half of χ⁽²⁾, in Voigt's notation with x, y and z along a, b and c. Symmetry, and Kleinman's at low frequency, gives the entries that aren't listed, and all change sign in the inverted crystal.", "A powder's d is Kurtz and Perry's root mean square over orientations, which ignores phase matching. The largest d is a size, without its sign.", "The values leave out spin–orbit coupling.", "The remaining notes are on the crystal's structure and ground state.", "r²SCAN+rVV10 puts Cu's and Ag's filled d levels too high, so such a compound's gap is typically 0.6 to 1.1 eV too narrow, and can close."], "values": {"powder_d_pm_per_V": 7.04, "largest_d_with_pump_and_harmonic_polarised_alike_pm_per_V": 9.62, "light_polarised_for_that_d": "at θ = 55° from z and φ = 45° from x", "d_pm_per_V": {"d14": 8.33}, "refractive_indices_for_light_polarised": {"along a": 2.446, "along b": 2.286, "along c": 2.421}, "miller_ratio_pm_per_V": 0.068}, "structure": {"cell": {"a": 6.547, "b": 15.207, "c": 6.543}, "sites": [["Cs", "4k", 0.25, 0.25, 0.2601], ["Ag", "2a", 0, 0, 0], ["Ag", "2c", 0.5, 0, 0.5], ["Zr", "2b", 0, 0.5, 0], ["Te", "8l", 0.2429, 0.3943, 0.7582]], "relaxed_in": "r²SCAN+rVV10", "starting_structure": "a measured one from the Crystallography Open Database"}, "ground_state": {"method": "r²SCAN+rVV10", "program": "dft", "energy_above_hull_meV_per_atom": 0, "magnetic_order": "none"}, "notes_on_the_results": {"notes": ["Miller's ratio is the powder's d over the cube of the mean linear susceptibility. The run bounds its own numerical error at 0.01 pm/V in an entry of d."]}, "run_times": {"this_property": ["r²SCAN DFPT Raman tensors and χ⁽²⁾ with their ground state (9 atoms, 4×4×4 k-mesh, 6×6×6 k-mesh for the density and further k-points of its own for the field's response): 4.2 min on 16 vCPUs (Intel Xeon)."]}}